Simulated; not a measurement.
{"formula": "Sc5PS5", "space_group": "C2/m", "property": "relaxed structure and formation energy", "method": {"name": "r²SCAN", "program": "dft", "known_error": "On compounds other than oxides and halides in our tests, it missed measured formation enthalpies by 0.06 eV per atom and volumes by 1.6% on average. Its competing phases and elements may have used any of our builds. Put on one zero, their energies agreed within 0.13 meV per atom in nine of ten, but about one magnetic run in fifty ended in another state."}, "notes": ["A learned potential took the relaxation's first steps, and DFT finished it. No distortion of lower symmetry was looked for, except any that an order of spins or orbitals brings, so the crystal may be unstable against one.", "The hull is built from a list of measured and predicted phases of these elements, in the same method. Most of those were relaxed by a learned potential and then loosely by DFT, which in a few left the potential's cell as it was.", "In our tests the cohesive energies of 22 transition metals missed by 0.4 eV per atom on average, and a compound carries its elements' errors in proportion.", "The states at the Fermi level are averaged over about 0.1 eV.", "A label such as Sc1 counts that element's sites, in the structure's order.", "The formation energy is relative to hcp Sc (ferromagnetic in r²SCAN, unlike the real metal; the moments lower that metal by about 40 meV per Sc atom), black P (measured enthalpies usually start from red P or else from white P, which lies higher) and orthorhombic S₈.", "Our list of phases has no other structure of this formula, so none was compared."], "structure": {"cell": {"a": 11.688, "b": 5.209, "c": 7.362, "beta": 108.35}, "sites": [["Sc", "2a", 0, 0, 0], ["Sc", "4i", 0.3367, 0, 0.6655], ["Sc", "4i", 0.3406, 0, 0.1738], ["P", "2b", 0, 0.5, 0], ["S", "2d", 0, 0.5, 0.5], ["S", "4i", 0.1698, 0, 0.3327], ["S", "4i", 0.171, 0, 0.8391]], "relaxed_in": "r²SCAN", "before_relaxation": {"source": "a calculated one from the Alexandria database", "space_group": "C2/m", "cell": {"a": 11.67, "b": 5.229, "c": 7.371, "beta": 108.43}, "sites": [["Sc", "2a", 0, 0, 0], ["Sc", "4i", 0.3363, 0, 0.6654], ["Sc", "4i", 0.3397, 0, 0.1732], ["P", "2b", 0, 0.5, 0], ["S", "2d", 0, 0.5, 0.5], ["S", "4i", 0.1688, 0, 0.3329], ["S", "4i", 0.1705, 0, 0.838]]}}, "values": {"formation_energy_eV_per_atom": -2.135, "energy_above_hull_meV_per_atom": 0, "cohesive_energy_eV_per_atom": 5.62, "band_gap_eV": 0.0, "states_at_fermi_level_per_eV_per_atom": 0.3, "unenhanced_sommerfeld_coefficient_mJ_per_K2_per_mol_of_atoms": 0.71, "density_g_per_cm3": 3.25, "volume_Å3_per_atom": 19.34, "magnetic_order": "none", "dimensions_of_bonding": 3, "is_polar": false, "nearest_neighbours_Å": {"Sc–S": 2.53, "Sc–P": 2.57}, "neighbours": {"Sc1": "2 P at 2.60 Å and 4 S at 2.62 Å [ScP₂S₄ octahedron]", "Sc2 and Sc3": "5 S at 2.53 to 2.63 Å and 1 P at 2.57 to 2.60 Å [ScS₅P octahedron]", "P": "6 Sc (2 at 2.57 and 4 at 2.60 Å)", "S1": "4 Sc (2 at 2.53 and 2 at 2.57 Å)", "S2 and S3": "5 Sc at 2.61 to 2.63 Å"}, "shortest_distances_of_other_pairs_Å": {"Sc–Sc": 3.58}, "lowest_mixture_of_other_formulas": [{"formula": "Sc3S4", "space_group": "C2/m", "share_of_atoms": 0.477, "formation_energy_eV_per_atom": -2.217, "structure_is_by_analogy": true}, {"formula": "Sc3P2S", "space_group": "Immm", "share_of_atoms": 0.273, "formation_energy_eV_per_atom": -1.899, "structure_is_from": "OQMD"}, {"formula": "Sc5S6", "space_group": "C2/m", "share_of_atoms": 0.25, "formation_energy_eV_per_atom": -2.213, "structure_is_from": "Alexandria"}], "energy_above_that_mixture_meV_per_atom": -6}, "notes_on_the_results": {"notes": ["Through its 2 P and 4 S, Sc1 shares edges with 10 Sc, and corners with 6 Sc (Sc–P/S–Sc 178 to 180°). Through its 1 P and 5 S, Sc2 shares edges with 9 Sc, and corners with 6 Sc (Sc–S/P–Sc 176 to 180°). Through its 1 P and 5 S, Sc3 shares edges with 10 Sc, and corners with 4 Sc (Sc–S/P–Sc 174 to 180°).", "The relaxed crystal is itself among the listed phases, one from Alexandria.", "No lower state came from starting with parallel spins."]}, "run_times": {"relaxation_and_ground_state": ["The learned potential PET-MAD, first guess at the structure, which DFT may not use (11 atoms): 14 s on 4 vCPUs (AMD EPYC).", "r²SCAN single point, 2 runs (11 atoms): 12 s (36 k-points, spin-polarised) and 14 s (180 k-points, light settings) on 4 vCPUs (AMD EPYC).", "r²SCAN single point, 3 runs (11 atoms): from 10 s (180 k-points, spin-polarised, light settings) to 15 s (450 k-points) on 16 vCPUs (AMD EPYC), summing to 37 s.", "r²SCAN relaxation, 2 runs (11 atoms, 4 steps): 12 s (200 k-points) and 16 s (450 k-points) on 16 vCPUs (AMD EPYC).", "r²SCAN single point with band energies (11 atoms, 240 k-points, bands at 282 k-points): 18 s on 16 vCPUs (AMD EPYC).", "Together these used 25 vCPU-minutes."]}}